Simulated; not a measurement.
{"formula": "RbCr5Se8", "space_group": "C2/m", "property": "magnetocrystalline anisotropy and orbital moments", "method": {"name": "r²SCAN with spin–orbit coupling, in the projected form, by second variation, without the spins' canting", "program": "dft", "known_error": "On insulators with first-row d³ or high-spin d⁵ ions in our tests, it missed the measured anisotropy by up to 0.35 meV per magnetic atom. On eight of those in the DFT code, second variation missed by up to 0.13 meV, which was half of that crystal's measured value, and gave the wrong sign for one with a tiny anisotropy. r²SCAN has no unique form for spins that can tilt. On 60 random magnets with small cells, in the DFT code but with older PAW data and coarser k-meshes, the spin–orbit part in its multicollinear form, which we trust less, differed from the projected form's by a median of 21%, and had the other sign for 6."}, "notes": ["The anisotropy is for 0 K, and includes the dipolar energy. We haven't tested the orbital moments against measurements.", "An element's sites are numbered as they come in the structure.", "The remaining notes are on the crystal's structure and ground state.", "r²SCAN can choose the wrong magnetic order, or give one to a crystal that really has none."], "caution": "Some of these results are doubtful; see the notes after them.", "structure": {"cell": {"a": 18.975, "b": 3.683, "c": 9.157, "beta": 105.06}, "sites": [["Rb", "2a", 0, 0, 0], ["Cr", "2d", 0, 0.5, 0.5], ["Cr", "4i", 0.1586, 0, 0.4777], ["Cr", "4i", 0.2046, 0, 0.8343], ["Se", "4i", 0.0758, 0, 0.6517], ["Se", "4i", 0.2614, 0, 0.3431], ["Se", "4i", 0.3291, 0, 0.0115], ["Se", "4i", 0.4143, 0, 0.6719]], "relaxed_in": "r²SCAN", "starting_structure": "a calculated one from the Materials Project"}, "values": {"anisotropy_constant_MJ_per_m3": 0.038, "anisotropy_energy_meV_per_magnetic_atom": 0.014, "easy_axis": "[0.86 0 1]", "hard_axis": "b", "direction_is_clear_of_the_known_error": false, "spin_magnetisation_T": 0.57, "orbital_moments_μB": {"spins along [0.86 0 1]": {"Cr1": 0.003, "Cr2": 0.003, "Se1": 0.007, "Se2": 0.003, "Se3": 0.009, "Se4": 0.008}, "spins along [−0.17 0 1]": {"Cr1": -0.001, "Cr2": 0.003, "Se1": 0.005, "Se2": 0.004, "Se3": 0.008, "Se4": 0.008}}}, "ground_state": {"method": "r²SCAN", "program": "dft", "energy_above_hull_meV_per_atom": 0, "magnetic_order": "ferromagnetic"}, "notes_on_the_results": {"notes": ["Spin–orbit coupling is added to the collinear state by second variation. In r²SCAN the spin moments within atomic spheres are Cr1 2.90, Cr2 2.92, Cr3 2.94, Se1 −0.11, Se2 −0.09, Se3 −0.15, Se4 −0.11 μB. Without spin–orbit coupling, and on a rough k-mesh, the gap is about 0.6 eV.", "The easiest direction comes out as [0.86 0 1]. Spins along [−0.17 0 1] cost 0.0145 meV per magnetic atom more, and along b, the hardest, 0.0184. The barrier between the first two is K = 0.0375 MJ/m³. K is less than semilocal functionals usually miss by in an insulator, so which direction is easier isn't settled.", "In meV per magnetic atom, the energy along [−0.17 0 1] less that along [0.86 0 1] is made of +0.0117 from spin–orbit coupling in second variation and +0.0028 from the dipolar fields between the atoms (without a sample's shape). Half the change in each element's spin–orbit energy is Rb +0.0000, Cr −0.0108, Se +0.0217. That splits what two elements cause together equally between them, and would add up to the first part if second order were exact.", "Orbital moments are means over a site's atoms, projected on orthogonalised (Löwdin) atomic orbitals, in second variation, and positive where parallel to the atom's spin.", "The anisotropy field 2|K|/M would be 0.167 T and the hardness 0.38, but no field, magnetic hardness or energy product is given as a value, since K's sign isn't settled.", "The dipolar part is summed over the spin density of the run without spin–orbit coupling. It leaves out each atom's field on itself, taking an atom to be all the points that lie nearest to it. With touching spheres as the atoms, it would be +0.0025 meV per magnetic atom, in place of +0.0028.", "In its projected form, r²SCAN sees the spin density only along the direction that is being tested, so a tilt of the spins away from that direction has no exchange field. Symmetry lets the spins cant when they lie along some of these directions. The projected form leaves out the energy of that canting, which can exceed the whole anisotropy, and reverse its sign. Second variation in the multicollinear form, which includes canting but can also give an ion a false anisotropy, above all one of spin ½, would make the whole energy along [−0.17 0 1] less that along [0.86 0 1] +0.0093 meV per magnetic atom, in place of +0.0145.", "The finest k-mesh has 480 points, with a smearing of 0.05 eV. The directions are compared by their free energies at that smearing. The PAW data and the cutoff, of 528 eV, are the defaults of the DFT code.", "The remaining notes are on the crystal's structure and ground state.", "The gap depends on the magnetic order: on the k-points of the final runs in r²SCAN, an order with opposed spins at +2.3 meV per Cr has a gap about 0.4 eV wider than the given order's.", "Without a U, the gap in r²SCAN of a compound with moments on an open d shell can be several times too narrow."]}, "run_times": {"this_property": ["r²SCAN single point (14 atoms, 60 k-points, spin-polarised): 39 s on 4 vCPUs (Intel Xeon).", "NumPy and SciPy, dipolar sum over the spin density: 18 s on 4 vCPUs (Intel Xeon).", "r²SCAN single point with force-theorem magnetic anisotropy, continued from the converged state, 3 runs (14 atoms, 60 k-points, spin-polarised): from 2.1 min to 8.6 min (480-point k-mesh for the non-self-consistent bands) on 4 vCPUs (Intel Xeon), summing to 17 min.", "Together these used 73 vCPU-minutes."]}}